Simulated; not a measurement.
{"formula": "Er2Al3Si2", "space_group": "C2/m", "property": "optical response and colour of a metal", "method": {"name": "r²SCAN", "program": "our DFT code", "known_error": "In our tests on 21 metals, its reflectance near 633 nm missed the measured one by 4 percentage points in the median, but by 19 to 28 in copper, TiN and AuAl₂, and in an earlier test by 38 in VN."}, "notes": ["The spectrum is that of independent particles, without local fields or spin–orbit coupling. The free electrons' damping isn't calculated, but taken as 0.1 eV. The transitions between bands are smeared by 0.1 eV, and their lifetimes, which would smooth peaks and dips, are left out.", "A reflectance is a flat surface's at normal incidence, and the colour is that of its mirror reflection in daylight. They and ε are means over polarisations. The film is free-standing and has that mean ε, and the sunlight is AM1.5G. The sphere is far smaller than the wavelength, and a value for a range is a mean over photon energy.", "The 4f electrons of Er are held in the core, so every transition from or to them is missing.", "The lowest plasmon is taken as the first energy at which ε₁ rises through zero with an ε₂ under 2, or under 5 if that zero is sharp. The strongest peak of energy loss can lie far higher. Over 8 eV ε₁ often grazes zero, so the plasmon can be many eV wide, and another zero could have counted. Its energy hasn't been tested against measurement.", "The remaining notes are on the crystal's structure and ground state.", "Er is calculated as trivalent, with its 4f electrons held in the core, so their moment and levels are left out. Its PAW file is pslibrary's, regenerated with an added f projector that was set by agreement with VASP."], "values": {"unscreened_plasma_energy_of_free_electrons_eV": 4.43, "least_unscreened_plasma_energy_over_polarisations_eV": 3.97, "polarisation_of_plasmon_and_onset": "in the direction in which the crystal conducts best", "lowest_plasmon_eV": 15.89, "interband_onset_eV": null, "reflectance_percent": {"450 nm": 58, "550 nm": 57, "633 nm": 57, "650 nm": 57}, "permittivity_at_633_nm": {"ε1": 4.8, "ε2": 29}, "interband_ε2": {"0.5 eV": 35, "0.75 eV": 33, "1 eV": 32, "1.25 eV": 30, "1.5 eV": 30, "2 eV": 29, "3 eV": 21, "5 eV": 8.9}, "colour_CIELAB": {"L*": 80, "a*": 0, "b*": -1, "C*": 1}, "sunlight_absorbed_by_an_opaque_piece_percent": 41, "daylight_through_a_10_nm_film_percent": 15, "width_of_hyperbolic_range_eV": 0.0, "absorption_of_a_small_sphere_in_water_um2_per_um3": {"400 to 700 nm": 10, "700 to 1350 nm": 4.2}, "mean_interband_ε2_from_800_to_2500_nm": 32}, "structure": {"cell": {"a": 10.047, "b": 4.005, "c": 6.55, "beta": 100.7}, "sites": [["Er", "4i", 0.3805, 0, 0.6774], ["Al", "2a", 0, 0, 0], ["Al", "4i", 0.3058, 0, 0.1324], ["Si", "4i", 0.093, 0, 0.6401]], "relaxed_in": "r²SCAN", "starting_structure": "a measured one from the Crystallography Open Database"}, "ground_state": {"method": "r²SCAN", "program": "our DFT code", "energy_above_hull_meV_per_atom": 0, "magnetic_order_without_4f_moments": "none"}, "notes_on_the_results": {"notes": ["The free electrons' plasma energy is 4.43 eV (4.8 at 34° from a, 4.5 along b and 4.0 at 23° from c). The plasmon is given for light polarised in the direction in which the crystal conducts best. That polarisation's ε₁ first rises through zero at 0.97 eV, but with an ε₂ of 31 that is too damped to count as a plasmon. The lowest zero that is sharp, or has little loss, is the plasmon at 15.89 eV.", "Up to 8 eV, the mean ε₂ of the transitions between bands has a local peak of 35 at 0.6 eV. For light polarised in the direction in which the crystal conducts best, the ε₂ of the transitions between bands is already over 1 at 0.3 eV, the lowest energy that is looked at, so no onset is given. A clear window, in which it stays under 1 just above the plasmon, is looked for only where the plasmon lies under 5 eV.", "At 633 nm, depending on the polarisation, the reflectance runs from 54 to 60%, a contrast of 6 points.", "The absorption of a small sphere of it in water has no strong, clear peak between 0.5 and 5 eV, but rises to 50 μm² per μm³ by 5 eV. The sphere's plasmon needs ε₁ near −3.5 and a small ε₂.", "From 0.58 eV to 1.14 eV, ε₁ is negative for one polarisation and positive for another, and that is the widest of several such stretches. But to count as hyperbolic it has to be larger in size than ε₂ in both, and no such range is 0.05 eV wide. Within that stretch it comes nearest at 0.73 eV, where ε is −15 + 37i at 39° from a and 13 + 33i at 29° from c."]}, "run_times": {"this_property": ["Our DFT code, r²SCAN single point with independent-particle optics (7 atoms, 576 k-points, 49 empty bands): 4.8 min on 4 vCPUs (AMD EPYC)."]}}